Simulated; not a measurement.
{"formula": "Ag2AuAl", "space_group": "I4/mmm", "property": "Bader charges", "method": {"name": "r²SCAN, with Bader's analysis of the density", "program": "our DFT code", "known_error": "In our tests on over 100 crystals, our DFT code's and VASP's mean charges of an element differed by 0.01 e in the median, and by about 0.3 e at most, in perchlorates, where our DFT code's match a calculation with all the electrons."}, "notes": ["A Bader charge is not an oxidation state: in a salt it's usually smaller, and in an alloy it also counts how the atoms share the space.", "Our own script averages the atoms' charges, and gives any maximum of the density on a bond between two like atoms of a non-metal or metalloid to those atoms.", "Electrons between the atoms, as in an electride, count as an atom's unless the density has a maximum there.", "The values leave out spin–orbit coupling."], "values": {"mean_charges_e": {"Ag": -0.14, "Au": -1.12, "Al": 1.4}, "mean_basin_volumes_Å3": {"Ag": 17.0, "Au": 22.8, "Al": 9.8}}, "structure": {"cell": {"a": 3.912, "c": 8.692}, "sites": [["Ag", "4d", 0, 0.5, 0.25], ["Au", "2a", 0, 0, 0], ["Al", "2b", 0, 0, 0.5]], "relaxed_in": "r²SCAN", "starting_structure": "a calculated one from the Alexandria database"}, "ground_state": {"method": "r²SCAN", "program": "our DFT code", "energy_above_hull_meV_per_atom": 70, "magnetic_order": "none"}, "run_times": {"this_property": ["Our DFT code, r²SCAN single point with Bader charges (4 atoms, 3,200 k-points): 17 s on 4 vCPUs (Intel Xeon)."]}}